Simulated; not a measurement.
{"fragment": "CH2NH", "formula": "CH3N", "face": "Al₃Sc(111)", "about": "Part of a network of reactions for the thermal atomic layer deposition of Al3Sc on itself. The slab was cut from the crystal at rev-vdW-DF2's lattice (a = 4.094 Å), and is 7.3 Å thick, with its lowest 50% of atoms held and Al and Sc outermost. In rev-vdW-DF2 it had the lowest surface energy of 9 endings of 5 low-index faces that aren't polar, each in its smallest cell, at chemical potentials midway between those of the film's equilibria with its two neighbouring solids. In rev-vdW-DF2's tests of this slab with Cl, CO and an adatom, a finer k-mesh than the energies' moved an energy of adsorption by up to 0.03 eV (2.3%), a wider cell (where the site was the same) by 0.04 eV (2.8%), and more held layers by 0.11 eV (7.6%), where the percentages are of those energies' mean size.", "method": "Plane-wave PAW DFT. rev-vdW-DF2 made the structures and vibrations, from starts that learned potentials proposed, and r²SCAN+rVV10, optB88-vdW and RPBE are single points on those structures. optB88-vdW is close kin to rev-vdW-DF2, so their agreement shows little, and RPBE has no dispersion, so it binds large fragments too weakly. A star marks what is adsorbed. Each fragment is alone in its cell on a clean face, where a film that grows is crowded and rough. Energies are electronic, with no zero-point energy unless they say so. The slab is Al48Sc16, with its lowest 32 atoms held, in a cell of 1.16 nm² by 22.5 Å, with a dipole correction. Its k-mesh is 2×2 shifted for structures and 3×3 shifted for energies, which are extrapolated from a Gaussian smearing of 0.2 eV. Each energy had a search for lower electronic states. rev-vdW-DF2's also tested for a magnet, and the other methods have spin only where it found one. Free molecules and solids were relaxed in rev-vdW-DF2 too, in cells and meshes of their own, and each method has one cutoff for them and the slab. Atoms count as bonded within 1.22 times the sum of their covalent radii plus 0.1 Å, and hollows of different stacking aren't told apart. Wavenumbers are with the slab held still, so by the reduced mass the stretch of a bond to one of its atoms is too low, by up to about half where that atom is much the lighter.", "search": "The learned potential PET-MAD relaxed 40 starts, which were made by docking it at random sites. It then tried 16 changes to the lowest. Another learned potential relaxed 96 more starts. DFT relaxed 2 of the proposed structures.", "known_errors": ["Against 9 binding energies of H, O and small molecules on Ru, Rh and Ir, derived from measurements, the mean absolute error was 0.33 eV (29% of the mean size) in rev-vdW-DF2, 0.49 (43%) in r²SCAN+rVV10, 0.33 (29%) in optB88-vdW and 0.29 (25%) in RPBE. In rev-vdW-DF2, all of them were too strong. RPBE's error is mostly that of NH₃ and two alkanes, which it binds too weakly or not at all. In rev-vdW-DF2, 7 differences between them of over 0.2 eV (0.61 on average) were 25% off, and 100% had the right sign. So rev-vdW-DF2 missed our pass mark (0.2 eV and 25%, with differences under 50% off and 85% right in sign). Trends between faces are barely tested. No measured case had a halogen, a precursor or a large ligand, or was on Mo or a compound.", "A random 75 early fragments were searched again, about three times as hard and from another seed. In rev-vdW-DF2 that found a state over 0.1 eV lower (3% of a mean formation energy) in 6 of them, by at most 0.8 eV. The larger ones among them had had about 50 to 65 starts on PET-MAD, where later ones have 112."], "adsorption_energy_eV": {"reaction": "CH2NH(g) → CH2NH*", "rev-vdW-DF2": -2.11, "r²SCAN+rVV10": -2.31, "optB88-vdW": -2.12, "RPBE": -1.31, "range": "1.00 eV, 51% of their mean size (0.20 eV without RPBE)", "signs": "agree"}, "formation_energy_eV": {"reaction": "CH4(g) + NH3(g) → CH2NH* + 2 H2(g)", "rev-vdW-DF2": 0.3, "r²SCAN+rVV10": 0.37, "optB88-vdW": 0.23, "RPBE": 1.15, "range": "0.92 eV, 180% of their mean size (0.14 eV without RPBE)", "signs": "agree"}, "desorption": {"about": "Whole, by detailed balance with an ideal gas, assuming that every collision sticks with no barrier, on 15 sites a nm². It may react sooner. The adsorbate's atoms vibrate harmonically on a rigid slab, with imaginary modes and those under 50 cm⁻¹ raised to that, which understates the entropy of what is loosely bound.", "°C": [200, 300, 400], "rev-vdW-DF2_zero_point_change_on_adsorbing_eV": 0.04, "free_energy_of_adsorption_at_10_Pa_eV": {"rev-vdW-DF2": [-0.8, -0.53, -0.27], "r²SCAN+rVV10": [-1.0, -0.74, -0.47], "optB88-vdW": [-0.81, -0.54, -0.28], "RPBE": [0.0, 0.27, 0.53]}, "log10_rate_constant_per_s": {"rev-vdW-DF2": [-4.3, -0.5, 2.1], "r²SCAN+rVV10": [-6.5, -2.3, 0.6], "optB88-vdW": [-4.5, -0.7, 2.0], "RPBE": [4.2, 6.5, 8.1], "range": [10.7, 8.8, 7.5], "range_without_RPBE": [2.2, 1.8, 1.5]}}, "in_rev-vdW-DF2": {"bonded": "C to 1 Al and 1 Sc; N to 1 Al and 1 Sc", "bonds_to_the_slab_Å": {"C1–Al(s)": [2.14], "C1–Sc(s)": [2.39], "N4–Al(s)": [1.92], "N4–Sc(s)": [2.2]}, "own_bonds_Å": {"C1–H2": 1.11, "C1–H3": 1.1, "C1–N4": 1.47, "N4–H5": 1.02}, "bader_charge_e": -1.45, "bader_charges_e": {"C1": -0.38, "H2": -0.01, "H3": 0.04, "N4": -1.45, "H5": 0.35}, "work_function_eV": {"clean": 4.43, "with_it": 4.05}, "d_band_centre_of_the_bonded_atoms_when_clean_eV": 1.95, "largest_move_of_a_slab_atom_Å": 0.22, "wavenumbers_cm-1": "177 210 327 376 463 506 637 958 1037 1104 1223 1411 2827 2921 3362", "poses_and_their_eV_above_it_on_the_structures_mesh": [["C to 1 Al and 1 Sc; N to 1 Al and 1 Sc", 0.0], ["C to 1 Al and 1 Sc; N to 1 Al and 1 Sc", 0.07]], "structure_Å": "C1 0.00 0.00 1.65; H2 0.43 -0.89 2.17; H3 0.23 0.86 2.30; N4 -1.43 -0.16 1.38; H5 -2.00 -0.44 2.18; Sc(s) -0.56 -1.55 -0.08; Al(s) 0.98 0.93 -0.01; Al(s) -2.14 1.01 0.02"}, "run_times": ["a search for a fragment's poses with the learned potential PET-MAD (69 atoms): 231 s on 16 vCPUs (AMD EPYC).", "relaxations with a learned potential, and not DFT (69 atoms): 8 s on one shared H100.", "rev-vdW-DF2 relaxation of a slab, 3 runs (64 to 69 atoms): 17 to 64 s each on 16 vCPUs (AMD EPYC).", "rev-vdW-DF2 single point on a slab, with a search for lower electronic states, 3 runs (64 to 69 atoms): 12 to 173 s each on 16 vCPUs (AMD EPYC).", "r²SCAN+rVV10 single point on a slab, with a search for lower electronic states, 2 runs (64 to 69 atoms): 69 to 105 s each on 16 vCPUs (AMD EPYC).", "optB88-vdW single point on a slab, with a search for lower electronic states, 2 runs (64 to 69 atoms): 29 to 35 s each on 16 vCPUs (AMD EPYC, Intel Xeon).", "RPBE single point on a slab, with a search for lower electronic states, 2 runs (64 to 69 atoms): 25 to 28 s each on 16 vCPUs (AMD EPYC).", "rev-vdW-DF2 force constants of an adsorbate by finite differences in the DFT code (69 atoms): 307 s on 16 vCPUs (Intel Xeon)."]}